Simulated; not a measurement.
{"formula": "CdI2", "space_group": "P3m1", "property": "refractive index and optical absorption", "method": {"name": "r²SCAN+rVV10 by independent particles, moved to HSE06's gap, without excitons, local fields, phonons or spin–orbit coupling", "program": "dft", "known_error": "In our tests on 54 crystals with direct gaps over 1.2 eV, it missed the refractive index measured below the gap by 3% on average, while Abbe numbers were about a quarter too high, and absorption near the edge was often only half the measured."}, "notes": ["Local fields would lower the index and the absorption most for light polarised perpendicular to its layers. In our tests on four layered semiconductors, that index less the one within the layers was 0.2 to 0.6 too high, so a large birefringence may be half the real one, and a small one many times too small or of the wrong sign. If p, d or f levels of I form a band edge, spin–orbit coupling mixes them, which can brighten a weak or forbidden transition, though not one that parity forbids.", "The onsets share the error of HSE06's gap. In our tests on 31 oxides and halides of Zn, Cd, Ga, In, Ge, Sn or Sb, HSE06's gap was nearly always narrower than the measured one, by 0.55 eV on average.", "Coordinates of k are in the reciprocal axes of the conventional cell.", "The remaining notes are on the crystal's structure and ground state.", "The gap of a halide in r²SCAN+rVV10 is typically 25 to 35% too narrow, by our tests.", "With spin–orbit coupling a gap in r²SCAN+rVV10 is usually too narrow, so it needn't be nearer the real one than the gap without."], "caution": "Some of these results are doubtful; see the notes after them.", "values": {"refractive_index_at_long_wavelengths": 2.23, "electronic_permittivity": 4.99, "refractive_index_at_589_nm": 2.34, "refractive_index_at_589_nm_by_polarisation": {"across c": 2.35, "along c": 2.32}, "birefringence_at_long_wavelengths": 0.028, "birefringence_at_589_nm": 0.029, "abbe_number": 15, "onset_of_direct_absorption_at_1_per_μm_eV": 3.67, "onset_above_band_gap_eV": 0.46, "onset_of_direct_absorption_at_10_per_μm_eV": 3.95, "direct_absorption_at_589_nm_per_μm": 0, "efficiency_of_an_ideal_solar_cell_0.5_μm_thick_by_direct_absorption_percent": 0.7}, "measured": ["Measured on CdI2 (phase not stated): electronic permittivity 4.3 (along c, infrared reflectivity).", "Measured on CdI2 (phase not stated): refractive index 2.7 (at 600 nm).", "Measured on CdI2 (phase not stated): size of the birefringence 0.3 (single crystal, at 400 nm, approximate, uniaxial negative, near absorption threshold).", "Measured on CdI2 (phase not stated): size of the birefringence 0.2 (single crystal, at 650 nm, approximate, uniaxial negative)."], "structure": {"cell": {"a": 4.247, "c": 20.684}, "sites": [["Cd", "1a", 0, 0, 0], ["Cd", "1a", 0, 0, 0.3334], ["Cd", "1b", "1/3", "2/3", 0.6666], ["I", "1a", 0, 0, 0.5835], ["I", "1b", "1/3", "2/3", 0.2503], ["I", "1b", "1/3", "2/3", 0.9169], ["I", "1c", "2/3", "1/3", 0.0832], ["I", "1c", "2/3", "1/3", 0.4165], ["I", "1c", "2/3", "1/3", 0.7498]], "relaxed_in": "r²SCAN+rVV10", "starting_structure": "a calculated one from the Materials Project"}, "ground_state": {"method": "r²SCAN+rVV10", "program": "dft", "energy_above_hull_meV_per_atom": 0, "magnetic_order": "none"}, "notes_on_the_results": {"notes": ["Every transition is moved up by 0.55 eV, which makes the least direct gap 3.41 eV, as in HSE06. The band gap in HSE06 is 3.21 eV, and without phonons nothing is absorbed between the two.", "The transition across r²SCAN+rVV10's least direct gap, at a point near k = (0.49, 0, 0.25), is forbidden or nearly so: its Kane energy 2|p|²/m is under 0.01 eV. The first transition at that point whose mean Kane energy is 1 eV or more lies 1.18 eV higher.", "The polarisations' onsets lie close together: their spread, from where one reaches 1 per μm to where all do, is 0.02 eV.", "Up to 10 eV, the mean ε₂, smoothed, has peaks of 8.0 at 5.2 eV, 9.1 at 6.6 eV and 7.0 at 7.9 eV.", "Spin–orbit coupling, which is left out, narrows the least direct gap by 0.25 eV, and may move the onsets by as much. A solar cell's efficiency could be far from this one."]}, "run_times": {"this_property": ["HSE06 single point with band energies (9 atoms, 36 k-points, bands at 5 k-points): 56 s on 16 vCPUs (AMD EPYC).", "r²SCAN+rVV10 single point with independent-particle optics, 2 runs (9 atoms, 98 k-points): 39 s (1 k-point for the optics, 23 empty bands) and 9.2 min (56 empty bands) on 4 vCPUs (AMD EPYC).", "Together these used 54 vCPU-minutes."]}}